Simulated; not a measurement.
{"formula": "W3RhB3", "space_group": "Cmcm", "property": "optical response and colour of a metal", "method": {"name": "r²SCAN", "program": "dft", "known_error": "In our tests on 21 metals, its reflectance near 633 nm missed the measured one by 4 percentage points in the median, but by 19 to 28 in copper, TiN and AuAl₂, and in an earlier test by 38 in VN."}, "notes": ["The spectrum is that of independent particles, without local fields or spin–orbit coupling. The free electrons' damping isn't calculated, but taken as 0.1 eV. The transitions between bands are smeared by 0.1 eV, and their lifetimes, which would smooth peaks and dips, are left out.", "A reflectance is a flat surface's at normal incidence, and the colour is that of its mirror reflection in daylight. They and ε are means over polarisations. The film is free-standing and has that mean ε, and the sunlight is AM1.5G. The sphere is far smaller than the wavelength, and a value for a range is a mean over photon energy.", "The lowest plasmon is taken as the first energy at which ε₁ rises through zero with an ε₂ under 2, or under 5 if that zero is sharp."], "structure": {"cell": {"a": 3.195, "b": 8.636, "c": 11.079}, "sites": [["W", "4c", 0, 0.0011, 0.25], ["W", "8f", 0, 0.2858, 0.1136], ["Rh", "4a", 0, 0, 0], ["B", "4c", 0, 0.7103, 0.25], ["B", "8f", 0, 0.4066, 0.6111]], "relaxed_in": "r²SCAN", "starting_structure": "a guess, made by putting other elements into another crystal's structure, and relaxing or resizing it with learned potentials"}, "values": {"unscreened_plasma_energy_of_free_electrons_eV": 3.6, "least_unscreened_plasma_energy_over_polarisations_eV": 2.95, "polarisation_of_plasmon_and_onset": "along c", "lowest_plasmon_eV": null, "interband_onset_eV": null, "reflectance_percent": {"450 nm": 54, "550 nm": 60, "633 nm": 60, "650 nm": 60}, "permittivity_at_633_nm": {"ε1": 0.87, "ε2": 29}, "interband_ε2": {"0.5 eV": 80, "0.75 eV": 54, "1 eV": 49, "1.25 eV": 42, "1.5 eV": 35, "2 eV": 29, "3 eV": 17, "5 eV": 13}, "colour_CIELAB": {"L*": 81, "a*": -1, "b*": 4, "C*": 5}, "sunlight_absorbed_by_an_opaque_piece_percent": 39, "daylight_through_a_10_nm_film_percent": 16, "width_of_hyperbolic_range_eV": 0.0, "absorption_of_a_small_sphere_in_water_um2_per_um3": {"400 to 700 nm": 12, "700 to 1350 nm": 3.6}, "mean_interband_ε2_from_800_to_2500_nm": 49}, "ground_state": {"method": "r²SCAN", "program": "dft", "energy_above_hull_meV_per_atom": 11, "magnetic_order": "none"}, "notes_on_the_results": {"notes": ["The free electrons' plasma energy is 3.60 eV (3.3 along a, 3.0 along b and 4.4 along c). The plasmon is given for light polarised along c, where the crystal conducts best. That polarisation's ε₁ first rises through zero at 3.29 eV, but with an ε₂ of 12 that is too damped to count as a plasmon. That polarisation has no plasmon up to 24 eV.", "For light polarised along c, the ε₂ of the transitions between bands is already over 1 at 0.3 eV, the lowest energy that is looked at, so no onset is given.", "At 633 nm, by axis, ε is 7.3 + 30i along a, −0.57 + 30i along b and −4.1 + 28i along c. Depending on the polarisation, it reflects 57% along a, 60% along b and 61% along c, a contrast of 5 points by the unrounded values.", "The absorption of a small sphere of it in water has no strong, clear peak between 0.5 and 5 eV, but rises to 36 μm² per μm³ by 5 eV. The sphere's plasmon needs ε₁ near −3.5 and a small ε₂.", "From 0.52 eV to 2.72 eV, ε₁ is negative for one polarisation and positive for another, and that is the widest of several such stretches. But to count as hyperbolic it has to be larger in size than ε₂ in both, and no such range is 0.05 eV wide. Within that stretch it comes nearest at 0.73 eV, where ε is −7.7 + 54i along a, 18 + 53i along b and −23 + 67i along c."]}, "run_times": {"this_property": ["r²SCAN single point with independent-particle optics (14 atoms, 450 k-points, 225-point k-mesh for the optics, 161 bands, k·p interpolation between the k-points): 2.6 min on 4 vCPUs (AMD EPYC)."]}}